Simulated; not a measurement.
{"formula": "Ag5AuIn2", "space_group": "Pbam", "property": "relaxed structure and formation energy", "method": {"name": "r²SCAN", "program": "dft", "known_error": "On alloys and other crystals with few anions or none in our tests, it missed measured formation enthalpies by 0.05 eV per atom and volumes by 1.5% on average. Its competing phases and elements may have used any of our builds. Put on one zero, their energies agreed within 0.13 meV per atom in nine of ten, but about one magnetic run in fifty ended in another state."}, "notes": ["A learned potential took the relaxation's first steps, and DFT finished it. No distortion of lower symmetry was looked for, except any that an order of spins or orbitals brings, so the crystal may be unstable against one.", "The values with spin–orbit coupling rest on a further run, with no atom moved. All the others leave it out.", "The hull is built from a list of measured and predicted phases of these elements, in the same method. Most of those were relaxed by a learned potential and then loosely by DFT, which in a few left the potential's cell as it was.", "In our tests the cohesive energies of 22 transition metals missed by 0.4 eV per atom on average, and a compound carries its elements' errors in proportion.", "The states at the Fermi level are averaged over about 0.1 eV.", "A label such as Ag1 counts that element's sites, in the structure's order.", "The formation energy is relative to fcc Ag, fcc Au and tetragonal In.", "Our list of phases has no other structure of this formula, so none was compared."], "values": {"formation_energy_eV_per_atom": -0.076, "energy_above_hull_meV_per_atom": 41, "cohesive_energy_eV_per_atom": 2.9, "band_gap_eV": 0.0, "states_at_fermi_level_per_eV_per_atom": 0.27, "unenhanced_sommerfeld_coefficient_mJ_per_K2_per_mol_of_atoms": 0.65, "density_g_per_cm3": 10.93, "volume_Å3_per_atom": 18.35, "magnetic_order": "none", "formation_energy_with_spin_orbit_eV_per_atom": -0.078, "band_gap_with_spin_orbit_eV": 0.0, "states_at_fermi_level_with_spin_orbit_per_eV_per_atom": 0.27, "dimensions_of_bonding": 3, "is_polar": false, "nearest_neighbours_Å": {"Au–In": 2.89, "Ag–Ag": 2.92}, "neighbours": {"Ag1": "6 Ag (4 at 2.92 and 2 at 3.02 Å), 4 In at 2.95 Å and 2 Au at 3.01 Å [cuboctahedron]", "Ag2": "7 Ag (4 at 2.92, 2 at 3.01 and 1 at 3.02 Å), 4 In (2 at 2.95 and 2 at 2.96 Å) and 1 Au at 3.01 Å [cuboctahedron]", "Ag3": "6 Ag at 2.92 Å, 2 Au at 2.99 Å and 4 In at 3.00 to 3.03 Å [cuboctahedron]", "Au": "4 In at 2.89 Å and 8 Ag (4 at 2.99 and 4 at 3.01 Å) [cuboctahedron]", "In": "2 Au at 2.89 Å and 10 Ag at 2.95 to 3.03 Å [cuboctahedron]"}, "lowest_mixture_of_other_formulas": [{"formula": "Ag", "share_of_atoms": 0.625}, {"formula": "AuIn2", "space_group": "Fm-3m", "share_of_atoms": 0.375, "formation_energy_eV_per_atom": -0.312, "structure_is_from": "the Materials Project"}], "energy_above_that_mixture_meV_per_atom": 41}, "structure": {"cell": {"a": 6.026, "b": 12.05, "c": 4.043}, "sites": [["Ag", "2a", 0, 0, 0], ["Ag", "4g", 0.0121, 0.2506, 0], ["Ag", "4h", 0.2373, 0.8722, 0.5], ["Au", "2c", 0, 0.5, 0], ["In", "4h", 0.24, 0.6224, 0.5]], "relaxed_in": "r²SCAN", "before_relaxation": {"source": "a calculated one from the Alexandria database", "space_group": "Pbam", "cell": {"a": 6.018, "b": 11.998, "c": 4.193}, "sites": [["Ag", "2a", 0, 0, 0], ["Ag", "4g", 0.0117, 0.2508, 0], ["Ag", "4h", 0.2379, 0.8731, 0.5], ["Au", "2c", 0, 0.5, 0], ["In", "4h", 0.2406, 0.6237, 0.5]]}}, "notes_on_the_results": {"notes": ["The relaxed crystal is itself among the listed phases, one from Alexandria.", "No lower state came from starting with parallel spins."]}, "run_times": {"relaxation_and_ground_state": ["The learned potential PET-MAD, first guess at the structure, which DFT may not use (16 atoms): 12 s on 4 vCPUs (AMD EPYC).", "r²SCAN single point, 2 runs (16 atoms): 23 s (126 k-points, light settings) and 38 s (32 k-points, spin-polarised) on 4 vCPUs (Intel Xeon).", "r²SCAN single point, 3 runs (16 atoms): from 19 s (126 k-points, spin-polarised, light settings) to 25 s (288 k-points) on 16 vCPUs (Intel Xeon), summing to 66 s.", "r²SCAN relaxation, 2 runs (16 atoms): 9 s (140 k-points, 4 steps) and 66 s (288 k-points, 8 steps) on 16 vCPUs.", "r²SCAN single point with band energies (16 atoms, 160 k-points, bands at 150 k-points): 32 s on 16 vCPUs (Intel Xeon).", "r²SCAN single point with density of states (16 atoms, 64 k-points, 512-point k-mesh for the density of states): 38 s on 16 vCPUs (Intel Xeon).", "r²SCAN+SOC single point with density of states (16 atoms, 64 k-points, 512-point k-mesh for the density of states): 86 s on 16 vCPUs (Intel Xeon).", "Together these used 84 vCPU-minutes."]}}